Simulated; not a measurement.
{"property": "capture of carriers at a defect's level", "host": "4H-SiC", "formula": "SiC", "space_group": "P6_3mc", "defect": "Al on a site of Si next to an interstitial C", "symbol": "Al_Si–C_i", "level": "(+3/+2)", "lies_on": "the quasi-cubic site of Si", "series": ["Capture at the levels of Al_Si–C_i in 4H-SiC", "Capture at the (+3/+2) level of Al_Si in 4H-SiC, alone and with a neighbouring defect", "Capture at the (+3/+2) level of C_i in 4H-SiC, alone and with a neighbouring defect"], "method": "Every value is calculated by DFT, and not measured, in our plane-wave PAW DFT code. Each is under its method's name: the screened hybrid HSE06; DD-r²SCAN, which is r²SCAN with a share of 1/ε∞ = 0.151 of unscreened exact exchange; the middle-range hybrid HISS; or plain r²SCAN, whose gap is too narrow. The cell has 160 sites, on r²SCAN's lattice, with a shifted 2×2×2 k-mesh and smooth cutoffs centred on 390 eV (HSE06, DD-r²SCAN, HISS and r²SCAN). Each charge's start came from a search of many sites, shapes and spins in r²SCAN and HSE06, on an earlier build. HSE06 relaxed those starts. To find two states that a downhill path joins, one charge's structure is then given the other charge and relaxed. Each method relaxed both states at those spins, and followed each along the line through the minima, with closed shells kept unpolarised. Lower electronic states were searched for at both minima's structures, and not at the other points. The points take a looser SCF tolerance than the default, which moved a test's energy by under 0.2 meV. Where the carrier leaves its orbital on the defect, the difference of the two curves is extended as a straight line. Levels have Kumagai and Oba's correction (Phys. Rev. B 89, 195205), and count from that method's own band edges. The ions beyond the cell are added, as a second vibration that a point charge displaces, to the relaxation energies, Huang–Rhys factors, light, barriers and cross-sections. Cross-sections follow Alkauskas, Yan and Van de Walle (Phys. Rev. B 90, 075202), on each method's anharmonic curves. All take HSE06's electron–phonon coupling with the bands within 26 meV of the edge, uncorrected for the cell's charge, and a point charge's Sommerfeld factor at HSE06's harmonic mean mass. That analysis is by our own code. There is no spin–orbit coupling, dispersion term, vibrational entropy or narrowing of the gap by vibrations.", "lab_check": {"result": "This kind missed most of the marks that were set before it was compared with measurements. Only its levels passed. The figures are HSE06's, mostly for Si, Ge and GaN, and no gate oxide or silicon nitride was checked.", "levels": "Passed in HSE06 and DD-r²SCAN, and missed in the other two. 55 of 57 were found, and missed by 0.13 eV on average (10% of the gap), and by up to 0.67. DD-r²SCAN's missed by 0.13, HISS's by 0.18 and r²SCAN's by 0.28. Differences within a host missed by 0.14 eV, which is 90% of their mean size, though those over 0.2 eV had the right sign in 93% of pairs. The only three in oxides (Ga₂O₃ and ZnO) were all about 0.4 eV too shallow (34 to 71% of their depth). HSE06's gaps of GaN and AlN are 8% too narrow, and the other hybrids' 5 to 16% too wide. Oxides' gaps may be further off.", "relaxation_energies": "Missed. 20 were too large by 0.17 eV on average (53% of the measured mean), as an offset and not a factor, and the other hybrids' were larger still. In GaN about 0.07 eV of that comes from how the measured ones are defined. Changes within a host were good to 28%, and those over 0.1 eV had the right sign in 96% of pairs. Ten phonon energies were 37% too low, largely as they leave out the ions beyond the cell.", "light": "Missed. All 16 energies were too low, by 0.45 eV on average (17%; DD-r²SCAN's missed by 12% and HISS's by 11%) and by up to 1.3 in ZnO, though changes over 0.2 eV within a host all had the right sign. Ten widths in GaN were within 11% on average, but their order was unreliable.", "cross_sections": "Missed badly. 30 of 44 got a value. The 16 that release under three times their relaxation energy were off by a median factor of 10, and by up to 10⁵. The other 14 were off by a median factor of about 6,000, and by up to 10¹⁰ or more, nearly all too low, as were all 7 at attractive centres.", "barriers": "Missed. The cross-sections' own had a value for only 11, which missed by 0.02 eV on average, or as much as their size. Of the 16 classical barriers on the curves, 8 were under 0.1 eV, and the rest were 0.12 to 2.3 eV. So a high barrier or a small cross-section here doesn't show that the real capture is slow."}, "known_error": "A random sample, of 69 levels of 25 defects, was repeated in HSE06 in a cell about twice as large, at one k-point. In gaps over 2 eV the levels moved by 0.3% of the gap on average, the relaxation energies by 1.5% of their mean and the barriers by 5% of theirs. In narrower gaps those were 1.3%, 7% and 27%, the last mostly in a few cases. Cross-sections typically moved under twofold, but at worst by over 10⁵ (in Ge). By the later, fuller set of those repeats, about one in nine distances between the minima, and one in seven Huang–Rhys factors, moved by 10% or more. Searching 26 crossings in all coordinates changed their barriers by about 20% of their mean, and lowered 5 by over 0.1 eV. In a small cell, VASP's HSE06 repeated 172 sums of the two relaxation energies to 0.3% of their mean in the wider gaps, and to 0.5% in the narrower. In one more it ended in another electronic state, and was 55% higher. A barrier that rests on an extended curve is rough. Searching 61 defects again, with three times the random moves, found a lower state at 7 of their 183 stable charges (4%).", "definitions": "Q is the mass-weighted distance along the straight line from the higher charge's minimum (x = 0) to the lower's (x = 1). A charge's relaxation energy is its energy at the other's structure above its own minimum. Its phonon energy is from the cell's curvature along Q about that minimum, and its Huang–Rhys factor counts the phonons in its relaxation. A barrier on the curves is the least classical energy at which the two states meet, with the carrier at its band's edge. Tunnelling or a crossing off the line can make a real activation energy far lower, and a repulsive centre's field adds to it. Marcus's is (released − λ)²/4λ, for the mean relaxation energy λ, where the two are within twofold. A capture is inverted if it releases more than the final charge's relaxation energy. Light's energies are vertical ones, between the level and that band's edge. They're given where they lie in the gap and both charges keep the carrier on the defect, and don't show that it glows. A width is at half height, for a Gaussian. It takes one vibration along the line for all those in the cell, and so is narrower than they would give wherever soft and stiff ones both take part. A cross-section is for direct capture by many phonons alone, into one final structure, and is the coefficient over √(3kT/m), with the density-of-states mass. It leaves out capture through excited or hydrogen-like states, other vibrations, Auger capture and light, so a real one can be far larger. The carrier is taken to be in its band, though many oxides trap holes by themselves. A host's atom between the sites, with an empty site beside it, has sometimes just swung aside by about 1 Å, with its bonds whole. A small v is a vacancy.", "notes_with_values_in_HSE06_unless_they_name_another_method": ["Some of these results are doubtful; see the notes after them."], "band_gap_eV": {"HSE06": 3.14, "DD-r²SCAN": 3.5, "HISS": 3.68, "r²SCAN": 2.61}, "level_above_valence_band_eV": {"HSE06": 0.39, "DD-r²SCAN": 0.46, "HISS": 0.65, "r²SCAN": -0.03}, "distance_between_the_minima_u½Å": {"HSE06": 1.89, "DD-r²SCAN": 1.81, "HISS": 2.04, "r²SCAN": 1.63}, "longest_move_of_an_atom_Å": {"HSE06": 0.24, "DD-r²SCAN": 0.23, "HISS": 0.25, "r²SCAN": 0.22}, "part_of_each_relaxation_energy_from_ions_beyond_the_cell_eV": 0.09, "states": [{"charge": 3, "net_spin_μB": 0, "structure_in_HSE06": "One Al lies 0.94 Å from a 4-fold site of Si, with 5 C at 1.87 to 2.15 Å and 2 Si at 2.50 Å. One C lies between the sites, with 2 C at 1.30 to 1.34 Å and 1 Al at 2.06 Å. Those two atoms are 2.05 Å apart. Of the host's other atoms, these have drawn apart: Si–C from 1.90 to 2.57 Å.", "relaxation_energy_eV": {"HSE06": 0.69, "DD-r²SCAN": 0.68, "HISS": 0.85, "r²SCAN": 0.53}, "phonon_energy_meV": {"HSE06": 39, "DD-r²SCAN": 41, "HISS": 41, "r²SCAN": 39}, "Huang_Rhys_factor": {"HSE06": 16.0, "DD-r²SCAN": 15.0, "HISS": 19.0, "r²SCAN": 12.0}}, {"charge": 2, "net_spin_μB": 1, "structure_in_HSE06": "One Al lies between the sites, with 5 C at 1.87 to 2.19 Å and 2 Si at 2.46 Å. One C lies 0.95 Å from a 4-fold site of Si, with 2 C at 1.38 to 1.41 Å and 1 Al at 1.90 Å. Those two atoms are 1.90 Å apart.", "relaxation_energy_eV": {"HSE06": 0.7, "DD-r²SCAN": 0.7, "HISS": 0.81, "r²SCAN": 0.61}, "phonon_energy_meV": {"HSE06": 45, "DD-r²SCAN": 46, "HISS": 45, "r²SCAN": 46}, "Huang_Rhys_factor": {"HSE06": 15.0, "DD-r²SCAN": 14.0, "HISS": 17.0, "r²SCAN": 12.0}}], "electron_capture": {"reaction": "Al_Si–C_i(+3) + e⁻ → Al_Si–C_i(+2)", "centre": "attractive", "energy_released_eV": {"HSE06": 2.75, "DD-r²SCAN": 3.04, "HISS": 3.03, "r²SCAN": 2.64}, "barrier_rests_on_an_extended_curve_in": "DD-r²SCAN", "barrier_on_the_curves_eV": {"HSE06": "not found, as too few points count", "DD-r²SCAN": "over 2.5", "HISS": "not found, as too few points count", "r²SCAN": "not found, as the level stops moving"}, "Marcus's_barrier_eV": {"HSE06": 1.51, "DD-r²SCAN": 1.99, "HISS": 1.46, "r²SCAN": 1.87}, "emitted_light_eV": {"HSE06": 2.05, "DD-r²SCAN": 2.34, "HISS": 2.23, "r²SCAN": 2.03}, "its_width_at_0_K_eV": {"HSE06": 0.38, "DD-r²SCAN": 0.39, "HISS": 0.4, "r²SCAN": 0.39}, "doubts_on_the_cross_section": "An attractive centre often captures much faster through its hydrogen-like states.", "direct_multiphonon_cross_section_at_300_K_cm²": {"DD-r²SCAN": "under 1e-24"}, "in_HSE06": {"coupling_eV_per_u½Å": 0.078, "coupling_taken_at": "Al_Si–C_i(+2)", "Sommerfeld_factor_at_300_K": 28.0}}, "hole_capture": {"reaction": "Al_Si–C_i(+2) + h⁺ → Al_Si–C_i(+3)", "centre": "repulsive", "energy_released_eV": {"HSE06": 0.39, "DD-r²SCAN": 0.46, "HISS": 0.65, "r²SCAN": -0.03}, "barrier_on_the_curves_eV": {"HSE06": 0.04, "DD-r²SCAN": 0.02, "HISS": 0.02}, "Marcus's_barrier_eV": {"HSE06": 0.03, "DD-r²SCAN": 0.02, "HISS": 0.01, "r²SCAN": 0.16}, "absorbed_light_that_frees_the_carrier_eV": {"HSE06": 1.09, "DD-r²SCAN": 1.16, "HISS": 1.45, "r²SCAN": 0.58}, "doubts_on_the_cross_section": "A point charge overstates the repulsion of so heavy or weakly screened a carrier.", "direct_multiphonon_cross_section_at_300_K_cm²": {"HSE06": 2.7e-20, "DD-r²SCAN": 5.1e-20, "HISS": 7.9e-20, "r²SCAN": 7.9e-23}, "its_range_among_the_hybrids_in_decades": 0.5, "in_HSE06": {"coupling_eV_per_u½Å": 0.022, "coupling_taken_at": "Al_Si–C_i(+3)", "Sommerfeld_factor_at_300_K": 2.2e-05, "coefficient_at_300_K_cm³_per_s": 2.5e-13, "cross_section_cm²": {"150 K": 8.6e-22, "450 K": 1.4e-19}, "its_activation_energy_near_300_K_eV": 0.11}}, "agreement_between_methods": {"the_level_lies": {"in the gap's lower half": "HSE06, DD-r²SCAN and HISS", "outside the gap": "r²SCAN"}, "the_electron's_capture_is": {"inverted": "HSE06, DD-r²SCAN, HISS and r²SCAN"}, "the_hole's_capture_is": {"not inverted": "HSE06, DD-r²SCAN, HISS and r²SCAN"}, "range_of_λ_among_the_hybrids_as_percent_of_its_mean": 18}, "atoms_in_HSE06": {"orbital_that_takes_the_carrier": "By Löwdin's projections at x = 0.5 and one k-point, which can make like atoms differ, it has 31% on C1 (mostly p), 10% on C2 (mostly p), 8% on Si3 (mostly p), 7% on C3 (mostly p) and 6% on Si4 (mostly p), and 5% on the half of the atoms that is furthest from the defect.", "bonds_and_near_distances_that_change_most_Å_from_+3_to_+2": ["Si3–C3 2.567 → 2.210", "Al1–C1 2.055 → 1.897", "C3–Al1 2.076 → 2.186", "Si1–C2 2.032 → 1.943", "Si2–C2 2.033 → 1.946", "C3–C1 1.337 → 1.410"], "columns": "atom | place at x = 0, in Å from the defect's middle | move to x = 1, in Å | moments at x = 0 and 1, in μB | Bader charges likewise", "nearest_atoms": ["C1 | -0.48 0.28 0.86 | 0.11 -0.07 -0.20 | 0.00 0.31 | -0.69 -0.57", "Al1 | 0.48 -0.28 -0.86 | 0.08 -0.04 -0.04 | 0.00 0.07 | 2.40 2.41", "C2 | 0.16 -0.09 1.94 | -0.06 0.03 -0.01 | 0.00 0.09 | -1.15 -1.57", "C3 | -1.21 0.70 -0.17 | -0.04 0.02 -0.13 | 0.00 0.08 | -1.30 -1.66", "C4 | 1.97 0.84 -0.69 | 0.04 0.02 -0.02 | 0.00 0.03 | -2.92 -2.88", "C5 | 0.27 -2.13 -0.68 | 0.00 -0.03 -0.02 | 0.00 0.03 | -2.92 -2.88", "C6 | 0.31 -0.18 -3.01 | 0.01 -0.01 0.00 | 0.00 0.02 | -2.90 -2.91", "Si1 | -1.44 -1.12 2.64 | 0.04 0.05 -0.01 | 0.00 0.03 | 2.83 2.85", "Si2 | 0.25 1.82 2.64 | -0.02 -0.06 -0.02 | 0.00 0.02 | 2.83 2.85", "Si3 | -1.28 0.74 -2.74 | 0.01 -0.01 0.23 | 0.00 0.04 | 2.72 2.71", "Si4 | 1.84 -1.06 2.55 | -0.06 0.03 -0.04 | 0.00 0.04 | 2.83 2.80"]}, "curves_in_HSE06": {"columns": "x | Q in u½Å | the cell's energy in eV above its own minimum, of Al_Si–C_i(+3) | of Al_Si–C_i(+2). Brackets mark a point that the curve leaves out, as one charge's electrons are changing their state there or before it, and a dash one that wasn't obtained.", "points": ["-1.89 | -3.56 | 2.604 | –", "-1.40 | -2.64 | 1.406 | –", "-0.93 | -1.76 | 0.609 | (1.767)", "-0.47 | -0.88 | 0.149 | 1.143", "0.00 | 0.00 | 0.000 | 0.613", "0.25 | 0.47 | 0.040 | 0.374", "0.50 | 0.94 | 0.158 | 0.181", "0.75 | 1.42 | 0.347 | 0.049", "1.00 | 1.89 | 0.606 | 0.000", "1.43 | 2.70 | 1.229 | 0.179", "1.77 | 3.35 | 1.932 | 0.636", "2.11 | 3.98 | 2.875 | 1.442", "2.42 | 4.57 | (4.106) | 2.658"]}, "host_crystal": {"primitive_cell_Å": ["3.0779 0.0000 0.0000", "-1.5390 2.6655 0.0000", "0.0000 0.0000 10.0772"], "supercell_matrix": [[0, 4, 0], [2, -1, -1], [-5, -2, 0]], "nearest_image_Å": 12.3, "means_over_directions_in_r²SCAN": {"optical_permittivity": 6.64, "static_permittivity": 10.0, "mean_longitudinal_optical_phonon_meV": 121}, "masses_of_one_band_and_valley_in_HSE06": {"electron": {"density_of_states": 0.35, "harmonic_mean": 0.34}, "hole": {"density_of_states": 1.6, "harmonic_mean": 0.68}}}, "notes_on_the_results": {"notes_with_values_in_HSE06_unless_they_name_another_method": ["In Al_Si–C_i(+2), Al has left its site.", "Al_Si–C_i(+2) is never the lowest charge (a negative U), by at least 0.24 eV: +3 and +1 are equal at 0.14 eV from the valence band's edge, though their lowest states and its own aren't all on one kind of site.", "In r²SCAN the level lies outside the gap, so one of the two charges would give up its carrier to a band.", "In r²SCAN the level stops moving along the line before it reaches the conduction band. An excited state, which an extended curve may follow, or other motions could still take it there, so this doesn't show that electrons are captured slowly."]}, "run_times": ["HSE06 relaxation and search for lower electronic states in our DFT code, 3 runs (161 atoms): 19 to 30 s each on one H100.", "HSE06 in our DFT code: both charges' relaxations, the points of both curves, and the searches for lower electronic states (161 atoms): 159 s on one H100.", "HSE06 relaxation of the perfect supercell, and band edges in the primitive cell, in our DFT code (160 atoms): 12 s on one H200.", "HSE06 electron–phonon couplings with the band edges in our DFT code (161 atoms): 91 s on one H100.", "DD-r²SCAN in our DFT code: both charges' relaxations, the points of both curves, and the searches for lower electronic states (161 atoms): 199 s on one H100.", "DD-r²SCAN relaxation of the perfect supercell, and band edges in the primitive cell, in our DFT code (160 atoms): 15 s on one H100.", "HISS in our DFT code: both charges' relaxations, the points of both curves, and the searches for lower electronic states (161 atoms): 236 s on one H100.", "HISS relaxation of the perfect supercell, and band edges in the primitive cell, in our DFT code (160 atoms): 33 s on one H200.", "r²SCAN in our DFT code: both charges' relaxations, the points of both curves, and the searches for lower electronic states (161 atoms): 808 s on 32 vCPUs (AMD EPYC 9755).", "r²SCAN relaxation of the perfect supercell, and band edges in the primitive cell, in our DFT code (160 atoms): 17 s on 32 vCPUs (AMD EPYC)."]}